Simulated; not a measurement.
{"formula": "V12Al3Sn", "space_group": "Pmmm", "property": "Bader charges", "method": {"name": "r²SCAN, with Bader's analysis of the density", "program": "our DFT code", "known_error": "In our tests on over 100 crystals, our DFT code's and VASP's mean charges of an element differed by 0.01 e in the median, and by about 0.3 e at most, in perchlorates, where our DFT code's match a calculation with all the electrons."}, "notes": ["Sites are numbered by element in the order of the structure's list, and are given only where an element's atoms differ by 0.05 e or more.", "A Bader charge is not an oxidation state: in a salt it's usually smaller, and in an alloy it also counts how the atoms share the space.", "Our own script averages the atoms' charges, and gives any maximum of the density on a bond between two like atoms of a non-metal or metalloid to those atoms.", "Electrons between the atoms, as in an electride, count as an atom's unless the density has a maximum there.", "The values leave out spin–orbit coupling.", "The remaining notes are on the crystal's structure and ground state.", "r²SCAN can give a metal moments that are too large, or that the real one lacks, and can choose the wrong order."], "caution": "The crystal's structure or ground state is in some doubt; see the notes after the results.", "values": {"mean_charges_e": {"V": 0.2, "Al": -0.37, "Sn": -1.32}, "charges_of_unlike_sites_e": {"V1": 0.17, "V2": 0.26, "V3": 0.14, "V4": 0.27, "V5": 0.18, "Al1": -0.44, "Al2": -0.33}, "mean_basin_volumes_Å3": {"V": 13.5, "Al": 15.0, "Sn": 22.3}}, "structure": {"cell": {"a": 4.873, "b": 4.867, "c": 9.644}, "sites": [["V", "2i", 0.2603, 0, 0], ["V", "2j", 0.2401, 0, 0.5], ["V", "2r", 0, 0.5, 0.1248], ["V", "2r", 0, 0.5, 0.3687], ["V", "4v", 0.5, 0.2397, 0.2419], ["Al", "1f", 0.5, 0.5, 0], ["Al", "2q", 0, 0, 0.2494], ["Sn", "1h", 0.5, 0.5, 0.5]], "relaxed_in": "r²SCAN", "starting_structure": "a calculated one from the Alexandria database"}, "ground_state": {"method": "r²SCAN", "program": "our DFT code", "energy_above_hull_meV_per_atom": 86, "magnetic_order": "antiferromagnetic"}, "notes_on_the_results": {"notes": ["The remaining notes are on the crystal's structure and ground state.", "In its magnetic order, a distortion shifts atoms by up to 0.02 Å, which is averaged out in the structure that is given."]}, "run_times": {"this_property": ["Our DFT code, r²SCAN single point with Bader charges (32 atoms, 192 k-points, spin-polarised): 5.3 min on 16 vCPUs (AMD EPYC)."]}}